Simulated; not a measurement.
{"formula": "HfNb2Pd9", "space_group": "I4/mmm", "property": "electric field gradients and quadrupole couplings", "method": {"name": "r²SCAN", "program": "our DFT code", "known_error": "In our tests on 74 crystals, 83 quadrupole couplings of various elements lay typically 10% from the measured ones, and within 25% four times in five, though small ones can be far off."}, "notes": ["The gradients are for atoms at rest. Vzz is the tensor's principal value of largest size. A coupling is the size of eQVzz/h, for the isotope's tabulated quadrupole moment Q (Stone, IAEA, INDC(NDS)-0833, 2021). A site's number counts its element's sites in the structure's order.", "Spin–orbit coupling is left out, which can move the gradients at and beside Hf. In our tests it moved some heavy elements' by next to nothing, and Bi's in Bi₂Se₃ by over half."], "caution": "Some of these results are doubtful; see the notes after them.", "structure": {"cell": {"a": 3.924, "c": 24.116}, "sites": [["Hf", "2a", 0, 0, 0], ["Nb", "4e", 0, 0, 0.3333], ["Pd", "2b", 0, 0, 0.5], ["Pd", "4d", 0, 0.5, 0.25], ["Pd", "4e", 0, 0, 0.1679], ["Pd", "8g", 0, 0.5, 0.0857]], "relaxed_in": "r²SCAN", "starting_structure": "a calculated one, made by putting other elements into a structure from the Materials Project or the Crystallography Open Database and relaxing it with the learned potential PET-OMat"}, "values": {"sites": {"Hf": {"Vzz_1e21_V_per_m2": -9.76, "asymmetry": 0.0, "isotope": "177Hf", "quadrupole_coupling_size_MHz": 796, "highest_NQR_line_MHz": 170}, "Nb": {"Vzz_1e21_V_per_m2": -3.56, "asymmetry": 0.0, "Vzz_axis": "along c", "isotope": "93Nb", "quadrupole_coupling_size_MHz": 27.5, "highest_NQR_line_MHz": 4.59}, "Pd1": {"Vzz_1e21_V_per_m2": -17.2, "asymmetry": 0.0, "isotope": "105Pd", "quadrupole_coupling_size_MHz": 275, "highest_NQR_line_MHz": 82.4}, "Pd2": {"Vzz_1e21_V_per_m2": 1.99, "asymmetry": 0.0, "isotope": "105Pd", "quadrupole_coupling_size_MHz": 31.8, "highest_NQR_line_MHz": 9.55}, "Pd3": {"Vzz_1e21_V_per_m2": -13.3, "asymmetry": 0.0, "isotope": "105Pd", "quadrupole_coupling_size_MHz": 213, "highest_NQR_line_MHz": 63.8}, "Pd4": {"Vzz_1e21_V_per_m2": 3.75, "asymmetry": 0.09, "isotope": "105Pd", "quadrupole_coupling_size_MHz": 59.8, "highest_NQR_line_MHz": 17.9}}}, "ground_state": {"method": "r²SCAN", "program": "our DFT code", "energy_above_hull_meV_per_atom": 22, "magnetic_order": "none"}, "notes_on_the_results": {"notes": ["By Löwdin's projections, Nb's d orbitals hold 4.05 electrons, and dxy + dx²−y² − (dxz + dyz)/2 − dz² is −0.13, with z along the axis of Vzz. These counts move charge from anions to cations, so they compare only between sites with like neighbours, and to about 0.03 electron. A positive imbalance makes Vzz more positive, but uneven p orbitals, which aren't counted, often outweigh it.", "The gradient at Pd1, Pd2, Pd3 and Pd4 is what is left of large parts that cancel. In our repeats of gradients over 0.3 × 10²¹ V/m² that passed our other checks, our DFT code's and VASP's sizes differed by over a quarter at 3 of 36 sites of Pd and 12 of 55 of Pt.", "At Hf, Pd1, Pd2, Pd3 and Pd4, a coarser mesh of k-points may change the gradient by up to a quarter, or by 0.04 × 10²¹ V/m² where it is small."]}, "run_times": {"this_property": ["Our DFT code, r²SCAN single point with electric field gradients (12 atoms, 1,024 k-points): 11 s on 16 vCPUs (AMD EPYC).", "Our DFT code, r²SCAN single point with electric field gradients (12 atoms, 484 k-points): 55 s on 4 vCPUs (Intel Xeon).", "Our DFT code, r²SCAN single point (12 atoms, 484 k-points): 82 s on 4 vCPUs (Intel Xeon).", "Together these used 12 vCPU-minutes."]}}